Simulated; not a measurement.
{"molecule": "Rh(NMe2)2", "what": "How bis(dimethylamido)rhodium ionises, takes up an electron and breaks into ions, in the gas", "formula": "C4H12N2Rh", "ligands": {"NMe2": "dimethylamido"}, "about": "Each species is calculated as one molecule in vacuum, in its lowest form found. Molecules are chosen to fill series, and some have never been made.", "series": ["The ions of M(NMe2)2, in the gas", "The ions of RhX2, in the gas", "The ions of Rh(NMe2)ₙ, in the gas", "Ions by the loss of NMe2 from M(NMe2)2, in the gas", "Ions by the loss of X from RhX2, in the gas", "Ions by the loss of NMe2 from Rh(NMe2)ₙ, in the gas"], "method": {"program": "PySCF 2.15.1, with density fitting. Our own code converges most of its orbitals, by direct minimisation, moves the atoms, and does some of its sums in a faster order.", "structures": "Relaxed in ωB97X-D3(BJ) and def2-TZVP (def2-SVP on C and H past 12 atoms), with core potentials beyond Kr, and with diffuse s and p functions for an anion. Differences of its forces gave the harmonic vibrations. Hirshfeld's charges and spins rest on spherical, spin-restricted Hartree–Fock atoms in their ground configurations, with fractional fillings.", "search": "A neutral's shapes, conformers and spins were searched with the learned potential OrbMol-v2, and then with DFT. Each ion was relaxed in its likely spins, first in def2-SVP, from the neutral's structure, from forms that the potential proposed and, with up to 8 atoms, from stretched and bent ones. NMe2⁺ also started with a hydrogen moved on to the radical's N, O or S. An ion is given in the lowest form that any start reached, even if its bonds changed. Other isomers weren't searched for, and may lie lower.", "energies": "Differences of single points on those structures, with all electrons and scalar relativity (X2C), in x2c-TZVPPall with diffuse s, p and d functions (on H, x2c-TZVPall with a diffuse s). Each electronic state is the lowest found in ωB97X-D3(BJ), and the other methods start from it. Open shells are unrestricted, and so is a singlet where that was found to lower it. The main method is ωB97M-V, whose VV10 term is added after convergence, and B2GP-PLYP is a double hybrid. Each species has the spin that is lowest in ωB97M-V, unless all three other functionals put another lower. PBE0, and r²SCAN more so, tend to spread a hole or an extra electron too widely, which makes such ions too stable. An anion counts only if it holds its electron, in ωB97M-V and at its own structure, since the energy of one that doesn't depends on the basis.", "CCSD(T)": "On BHandHLYP's determinant of the same state, in x2c-QZVPPall with diffuse s to f functions (on H, x2c-TZVPPall with diffuse s and p). The empty orbitals are cut to the natural ones with fillings over about 10⁻⁴, and MP2 adds the rest. The valence is correlated, with the outer core of groups 1 to 12 and the filled d shell of groups 13 and 14. It isn't extrapolated to a complete basis.", "shared_terms": "Every method's value includes the same spin–orbit shift, from two-component X2C with Boettger's screening, in a split-valence basis, with 30% exact and 70% non-collinear Slater exchange, whose spin part is scaled where a transition metal's spin would otherwise change. In tests that scaling itself lowered a state by up to 0.14 eV (2% of an ionisation energy), and which states had it isn't recorded. The shift can also miss much of a degenerate level's lowering, which matters most in small radicals of heavy metals. Adiabatic values and thresholds are for 0 K, with the same unscaled zero-point energies. Vertical ones have none. An affinity is positive where the anion lies below the neutral.", "neutrals_whose_search_was_refined_in_PBE0-D3(BJ)_in_dft": ["NMe2"]}, "checks_against_measurements": ["On 24 measured vertical ionisation energies of transition metals' compounds (d⁰ and d¹⁰ halides and oxides, metallocenes and two carbonyls), ωB97M-V is off by a mean of 0.22 eV (2.3%), which passes the limit of 5% that was set beforehand, as do its trends. It had no case like this one, so this counts as unchecked.", "On 23 measured adiabatic ionisation energies of transition metals' compounds (small oxides, carbonyls, Cp compounds and three monofluorides), ωB97M-V is off by a mean of 0.22 eV (2.9%), which passes the limit of 5% that was set beforehand, as do its trends. It had no case like this one, so this counts as unchecked.", "On 36 measured adiabatic electron affinities of transition metals' compounds (mostly oxides and carbonyls, with only two halides), ωB97M-V is off by a mean of 0.20 eV (9.8%), which passes the limit of 12% that was set beforehand, as do its trends. It had no case like this one, so this counts as unchecked.", "On 14 measured vertical detachment energies (two thirds of them of metal halides' closed-shell anions), ωB97M-V is off by a mean of 0.13 eV (2.7%), but that is too few to judge. It gave no value for 1 more. Its mean signed error is -2.0%, and its largest is 0.22 eV. Its differences between related molecules are 17% off, and 5 of the 5 that are clearly not zero have the right sign. The other methods' mean errors are PBE0-D3(BJ) 11.1% on 14, r²SCAN-D4 15.0% on 14, B2GP-PLYP-D3(BJ) 5.4% on 14, CCSD(T) 1.2% on 14.", "On 16 measured thresholds of dissociative ionisation (of halomethanes, three hydrides and three carbonyls), ωB97M-V is off by a mean of 0.25 eV (2.1%), which passes the limit of 3% that was set beforehand, as do its trends. It had no case like this one, so this counts as unchecked.", "Vertical affinities and the other thresholds have no check of their own."], "check_of_the_search": "120 of these molecules, of up to 25 atoms, were drawn at random and calculated again from other starts, with twice the search. Of 63 main-group ones, 59 kept their ionisation energies and adiabatic affinity within 0.05 eV (about 0.5% of an ionisation energy), and in 1 a value changed by over 0.2 eV or only one search found the ion. Of 57 with a transition metal, 54 kept their ionisation energies and adiabatic affinity within 0.05 eV (about 0.5% of an ionisation energy), and in none a value changed by over 0.2 eV or only one search found the ion.", "check_in_a_second_code": "Psi4 1.11 repeated ωB97M-V's single points for 56 small molecules drawn at random, from its own first guess and with no search for the electronic state. Of 99 adiabatic ionisation energies and affinities, 88 agree within 0.02 eV (about 0.2% of an ionisation energy, or 1% of an affinity), and 9 differ by over 0.1 eV. In 8 of those Psi4's total energies are the higher, as they would be if it stopped in a higher state. The median difference is 0.3 meV. ", "doubts": ["Some of these results are doubtful; see the notes after them."], "ionisation": {"vertical_ionisation_energy": {"eV": {"ωB97M-V": 6.95, "PBE0-D3(BJ)": 6.77, "r²SCAN-D4": 6.64, "B2GP-PLYP-D3(BJ)": 7.37, "CCSD(T)": 7.09}, "agreement": "They agree on its sign, and span 0.73 eV (11% of ωB97M-V's).", "of_which_eV": {"spin–orbit": -0.04}}, "adiabatic_ionisation_energy": {"eV": {"ωB97M-V": 6.77, "PBE0-D3(BJ)": 6.6, "r²SCAN-D4": 6.48, "B2GP-PLYP-D3(BJ)": 7.14, "CCSD(T)": 6.87}, "agreement": "They agree on its sign, and span 0.66 eV (10% of ωB97M-V's).", "of_which_eV": {"zero-point": -0.02, "spin–orbit": 0.0}}, "the_ion's_relaxation_from_the_neutral's_structure_in_ωB97M-V_eV": -0.2, "the_orbital_that_is_emptied_in_ωB97M-V": {"percent_on": {"Rh 4d": 46, "Rh 5s": 33, "N 2p": 15}, "rms_radius_Å": 1.6, "note": "One of the two states is a broken-symmetry singlet, which can make this orbital too local.", "without_that_electron_it_is_a": "singlet"}}, "attachment": {"vertical_electron_affinity": {"eV": {"ωB97M-V": 0.92, "PBE0-D3(BJ)": 0.86, "r²SCAN-D4": 0.93, "B2GP-PLYP-D3(BJ)": 1.05, "CCSD(T)": 1.14}, "agreement": "They agree on its sign, and span 0.28 eV (30% of ωB97M-V's).", "of_which_eV": {"spin–orbit": 0.0}}, "adiabatic_electron_affinity": {"eV": {"ωB97M-V": 1.06, "PBE0-D3(BJ)": 0.95, "r²SCAN-D4": 1.0, "B2GP-PLYP-D3(BJ)": 0.86, "CCSD(T)": 1.13}, "agreement": "They agree on its sign, and span 0.27 eV (25% of ωB97M-V's).", "of_which_eV": {"zero-point": 0.09, "spin–orbit": 0.03}}, "anion's_vertical_detachment_energy": {"eV": {"ωB97M-V": 1.14, "PBE0-D3(BJ)": 0.99, "r²SCAN-D4": 1.0, "B2GP-PLYP-D3(BJ)": 1.04, "CCSD(T)": 1.14}, "agreement": "They agree on its sign, and span 0.15 eV (13% of ωB97M-V's).", "of_which_eV": {"spin–orbit": 0.02}}, "the_ion's_relaxation_from_the_neutral's_structure_in_ωB97M-V_eV": -0.01, "the_extra_electron's_orbital_in_the_relaxed_anion_in_ωB97M-V": {"percent_on": {"Rh 4d": 52, "Rh 5s": 36, "N 2p": 9}, "rms_radius_Å": 1.7, "note": "One of the two states is a broken-symmetry singlet, which can make this orbital too local.", "without_that_electron_it_is_a": "doublet"}}, "breaking": {"a_threshold_is": "The least energy that an electron has to bring, for two parts at rest in their lowest forms. An ion can appear later than that, since no barrier or rate of breaking is calculated, and attachment happens only at the molecule's resonances, which aren't calculated either. A negative threshold means that the step gives out energy. To break a bond into neutrals or an ion pair, an electron usually has to excite the molecule first, which can take several eV more than the energy given. Only the breaks that are listed were calculated, and another, such as one within a ligand or the loss of H2 or HX, may need less.", "breaks": [{"parts": [{"species": "Rh(NMe2)", "name": "(dimethylamido)rhodium", "spins": {"Rh(NMe2)": "triplet", "Rh(NMe2)⁺": "quartet", "Rh(NMe2)⁻": "doublet"}, "in_ωB97M-V_eV": {"adiabatic ionisation energy": 6.74, "adiabatic electron affinity": 0.61}}, {"species": "NMe2", "name": "dimethylaminyl radical", "spins": {"NMe2": "doublet", "NMe2⁺": "singlet", "NMe2⁻": "singlet"}, "in_ωB97M-V_eV": {"adiabatic ionisation energy, to NMe2⁺ (rearranged)": 5.76, "adiabatic electron affinity": 0.47}, "notes": ["NMe2⁺ has 1 stretched or broken C–H bond (1.97 Å) and 1 new N–H contact at a bonding distance (1.02 Å).", "In the search's def2-SVP, the lowest form with the neutral's bonds is a triplet 3.2 eV higher, which may not be a minimum."]}], "thresholds": [{"bond dissociation energy at 0 K": "Rh(NMe2)2 → Rh(NMe2) + NMe2", "eV": {"ωB97M-V": 2.5, "PBE0-D3(BJ)": 2.6, "r²SCAN-D4": 2.74, "B2GP-PLYP-D3(BJ)": 2.89, "CCSD(T)": 2.98}, "agreement": "They agree on its sign, and span 0.48 eV (19% of ωB97M-V's).", "of_which_eV": {"zero-point": -0.15, "spin–orbit": -0.01}}, {"dissociative ionisation": "e⁻ + Rh(NMe2)2 → Rh(NMe2)⁺ + NMe2 + 2 e⁻", "eV": {"ωB97M-V": 9.24, "PBE0-D3(BJ)": 9.27, "r²SCAN-D4": 9.45, "B2GP-PLYP-D3(BJ)": 9.66, "CCSD(T)": 9.8}, "agreement": "They agree on its sign, and span 0.56 eV (6% of ωB97M-V's).", "of_which_eV": {"zero-point": -0.16, "spin–orbit": -0.04}, "dissociation_energy_of_Rh(NMe2)2⁺_into_these_in_ωB97M-V_eV": 2.47}, {"dissociative ionisation": "e⁻ + Rh(NMe2)2 → Rh(NMe2) + NMe2⁺ (rearranged) + 2 e⁻", "eV": {"ωB97M-V": 8.26, "PBE0-D3(BJ)": 8.49, "r²SCAN-D4": 8.73, "B2GP-PLYP-D3(BJ)": 8.62, "CCSD(T)": 8.71}, "agreement": "They agree on its sign, and span 0.47 eV (6% of ωB97M-V's).", "of_which_eV": {"zero-point": 0.0, "spin–orbit": -0.01}, "dissociation_energy_of_Rh(NMe2)2⁺_into_these_in_ωB97M-V_eV": 1.49}, {"dissociative attachment": "e⁻ + Rh(NMe2)2 → Rh(NMe2)⁻ + NMe2", "eV": {"ωB97M-V": 1.89, "PBE0-D3(BJ)": 1.95, "r²SCAN-D4": 1.97, "B2GP-PLYP-D3(BJ)": 2.31, "CCSD(T)": 2.16}, "agreement": "They agree on its sign, and span 0.42 eV (22% of ωB97M-V's).", "of_which_eV": {"zero-point": -0.19, "spin–orbit": -0.03}, "dissociation_energy_of_Rh(NMe2)2⁻_into_these_in_ωB97M-V_eV": 2.95}, {"dissociative attachment": "e⁻ + Rh(NMe2)2 → Rh(NMe2) + NMe2⁻", "eV": {"ωB97M-V": 2.03, "PBE0-D3(BJ)": 2.2, "r²SCAN-D4": 2.34, "B2GP-PLYP-D3(BJ)": 2.43, "CCSD(T)": 2.47}, "agreement": "They agree on its sign, and span 0.44 eV (22% of ωB97M-V's).", "of_which_eV": {"zero-point": -0.23, "spin–orbit": -0.01}, "dissociation_energy_of_Rh(NMe2)2⁻_into_these_in_ωB97M-V_eV": 3.09}, {"ion pair": "e⁻ + Rh(NMe2)2 → Rh(NMe2)⁻ + NMe2⁺ (rearranged) + e⁻", "eV": {"ωB97M-V": 7.65, "PBE0-D3(BJ)": 7.84, "r²SCAN-D4": 7.97, "B2GP-PLYP-D3(BJ)": 8.04, "CCSD(T)": 7.9}, "agreement": "They agree on its sign, and span 0.39 eV (5% of ωB97M-V's).", "of_which_eV": {"zero-point": -0.04, "spin–orbit": -0.03}}]}], "notes": ["In ωB97M-V the lowest dissociative ionisation here is e⁻ + Rh(NMe2)2 → Rh(NMe2) + NMe2⁺ (rearranged) + 2 e⁻, at 8.26 eV. It's the lowest in the other methods too.", "Of the thresholds given, the lowest whose ion keeps its own bonds is e⁻ + Rh(NMe2)2 → Rh(NMe2)⁺ + NMe2 + 2 e⁻, at 9.24 eV.", "In ωB97M-V the lowest dissociative attachment here is e⁻ + Rh(NMe2)2 → Rh(NMe2)⁻ + NMe2, at 1.89 eV. It's the lowest in the other methods too."]}, "structures": [{"species": "Rh(NMe2)2", "spin": "doublet", "⟨S²⟩_in_ωB97M-V": 0.75, "spins_relaxed": ["doublet", "quartet"], "electronic_energies_of_other_low_spins_over_this_one_eV": {"quartet": {"ωB97M-V": 0.48, "PBE0-D3(BJ)": 0.45, "r²SCAN-D4": 0.55, "B2GP-PLYP-D3(BJ)": 0.63}}, "starts_relaxed": {"by the learned potential": 66, "by DFT": 2}, "in_ωB97X-D3(BJ)": {"parts": [{"part": "Rh", "count": 1, "Hirshfeld_charge_e": 0.26, "Hirshfeld_spin": 0.91}, {"part": "NMe2", "count": 2, "distances_Å": {"Rh–N": 1.872}, "Hirshfeld_charge_e": -0.13, "Hirshfeld_spin": 0.04}], "angles_degrees": {"N–Rh–N": [152]}, "zero_point_energy_eV": 4.475, "atoms_Å": "Rh 0.000 0.000 0.000; C -1.766 1.877 1.369; N -1.644 0.627 0.639; C -2.909 0.221 0.053; H -2.478 1.769 2.209; H -2.135 2.698 0.722; H -0.791 2.173 1.786; H -3.312 0.992 -0.633; H -3.665 0.048 0.842; H -2.786 -0.717 -0.510; C 2.449 1.024 -1.212; N 1.409 0.010 -1.233; C 1.307 -0.630 -2.533; H 3.438 0.570 -1.413; H 2.277 1.806 -1.977; H 2.492 1.507 -0.224; H 0.501 -1.379 -2.528; H 1.101 0.103 -3.337; H 2.252 -1.147 -2.786"}}, {"species": "Rh(NMe2)2⁺", "spin": "singlet", "⟨S²⟩_in_ωB97M-V": 0.9, "spins_relaxed": ["singlet", "triplet", "quintet"], "electronic_energies_of_other_low_spins_over_this_one_eV": {"triplet": {"ωB97M-V": 0.1, "PBE0-D3(BJ)": 0.07, "r²SCAN-D4": 0.02, "B2GP-PLYP-D3(BJ)": -0.07}, "quintet": {"ωB97M-V": 0.26, "PBE0-D3(BJ)": 0.27, "r²SCAN-D4": 0.41, "B2GP-PLYP-D3(BJ)": 0.11}}, "starts_relaxed": {"by the learned potential": 70, "by DFT": 7}, "in_ωB97X-D3(BJ)": {"parts": [{"part": "Rh", "count": 1, "Hirshfeld_charge_e": 0.53, "Hirshfeld_spin": -0.78}, {"part": "NMe2", "count": 2, "distances_Å": {"Rh–N": 1.865}, "Hirshfeld_charge_e": 0.23, "Hirshfeld_spin": 0.39}], "angles_degrees": {"N–Rh–N": [129]}, "zero_point_energy_eV": 4.457, "atoms_Å": "Rh 0.000 0.000 0.000; C -1.690 2.133 1.026; N -1.625 0.839 0.365; C -2.859 0.447 -0.300; H -2.487 2.112 1.788; H -1.931 2.928 0.299; H -0.734 2.365 1.517; H -3.136 1.189 -1.069; H -3.673 0.401 0.443; H -2.748 -0.541 -0.769; C 2.147 1.389 -1.387; N 1.186 0.296 -1.408; C 0.977 -0.287 -2.725; H 3.123 1.022 -1.746; H 1.819 2.205 -2.054; H 2.266 1.778 -0.366; H 0.251 -1.111 -2.671; H 0.613 0.477 -3.433; H 1.935 -0.680 -3.104"}}, {"species": "Rh(NMe2)2⁻", "spin": "singlet", "⟨S²⟩_in_ωB97M-V": 0.53, "spins_relaxed": ["singlet", "triplet", "quintet"], "electronic_energies_of_other_low_spins_over_this_one_eV": {"triplet": {"ωB97M-V": -0.03, "PBE0-D3(BJ)": 0.0, "r²SCAN-D4": 0.11, "B2GP-PLYP-D3(BJ)": 0.03}}, "starts_relaxed": {"by the learned potential": 48, "by DFT": 5}, "in_ωB97X-D3(BJ)": {"parts": [{"part": "Rh", "count": 1, "Hirshfeld_charge_e": -0.07, "Hirshfeld_spin": 0.0}, {"part": "NMe2", "count": 2, "distances_Å": {"Rh–N": 1.942}, "Hirshfeld_charge_e": -0.47, "Hirshfeld_spin": 0.0}], "angles_degrees": {"N–Rh–N": [180]}, "zero_point_energy_eV": 4.382, "atoms_Å": "Rh 0.000 0.000 0.000; C -1.772 1.319 2.042; N -1.633 0.339 0.994; C -2.882 -0.348 0.786; H -2.075 0.858 3.014; H -2.549 2.085 1.804; H -0.820 1.847 2.204; H -3.706 0.349 0.496; H -3.231 -0.878 1.705; H -2.781 -1.097 -0.014; C 2.877 0.361 -0.800; N 1.631 -0.333 -1.001; C 1.765 -1.304 -2.057; H 3.707 -0.333 -0.521; H 3.215 0.898 -1.719; H 2.778 1.105 0.005; H 0.815 -1.836 -2.215; H 2.058 -0.836 -3.028; H 2.548 -2.068 -1.831"}}], "notes_on_the_results": {"doubts": ["ωB97M-V is 0.56 eV from CCSD(T) for e⁻ + Rh(NMe2)2 → Rh(NMe2)⁺ + NMe2 + 2 e⁻ (and over 0.35 eV for 3 more thresholds), so the main value is unsure.", "CCSD(T) is unsure, since its triples move it by 0.74 eV for e⁻ + Rh(NMe2)2 → Rh(NMe2)⁺ + NMe2 + 2 e⁻.", "The methods disagree on the spin of Rh(NMe2)2⁺: the triplet is lower in B2GP-PLYP-D3(BJ), by up to 0.07 eV. The relaxed Rh(NMe2)2⁺ is taken as the singlet in every method.", "In ωB97M-V, Rh(NMe2)2⁺ is a mixture of spins (⟨S²⟩ is 0.90, against 0.00 for a pure singlet), and no energy is corrected for that.", "The methods disagree on the spin of Rh(NMe2)2⁻: the triplet is lower in ωB97M-V, by up to 0.03 eV. The relaxed Rh(NMe2)2⁻ is taken as the singlet in every method.", "In ωB97M-V, Rh(NMe2)2⁻ is a mixture of spins (⟨S²⟩ is 0.53, against 0.00 for a pure singlet), and no energy is corrected for that.", "The doublet of Rh(NMe2)⁺ lies too close to its quartet to be sure of its spin.", "In ωB97M-V, Rh(NMe2)⁻ is a mixture of spins (⟨S²⟩ is 1.12, against 0.75 for a pure doublet), and no energy is corrected for that.", "In ωB97M-V, Rh(NMe2)2⁺ at the neutral's structure is a mixture of spins (⟨S²⟩ is 0.50, against 0.00 for a pure singlet), and no energy is corrected for that.", "In the reference determinant of B2GP-PLYP-D3(BJ), Rh(NMe2)2 at the anion's structure is a mixture of spins (⟨S²⟩ is 0.99, against 0.75 for a pure doublet), which makes B2GP-PLYP-D3(BJ) less sure.", "In B2GP-PLYP-D3(BJ) and CCSD(T) the vertical affinity is above the adiabatic one, by up to 0.31 eV in electronic energy, which a method's own lowest structures and states couldn't give. These are single points on ωB97X-D3(BJ)'s, so at least one of the two values is poor there."]}, "run_times": ["search over shapes, conformers and spins, with the learned potential OrbMol-v2, 2 runs (10 to 19 atoms): 27 to 52 s each on 4 vCPUs (AMD EPYC, Intel Xeon).", "ωB97X-D3(BJ) relaxations of a neutral species, with its vibrations, and its single points in four functionals and with spin–orbit coupling, and its ions at that structure, its Hartree–Fock orbitals and its dipole in small fields, in PySCF (19 atoms): 1,978 s on 8 vCPUs (AMD EPYC).", "CCSD(T) in a quadruple-zeta basis, in PySCF, 6 runs (19 atoms): 2,184 to 12,931 s each on 32 vCPUs (AMD EPYC).", "search over the ions' shapes, conformers and spins, with the learned potential OrbMol-v2, 3 runs (9 to 19 atoms): 38 to 161 s each on 4 vCPUs (AMD EPYC).", "ωB97X-D3(BJ) relaxations of a cation, with its vibrations, and its single points in four functionals and with spin–orbit coupling, in PySCF (19 atoms): 1,612 s on 8 vCPUs (AMD EPYC).", "ωB97X-D3(BJ) relaxations of an anion, with its vibrations, and its single points in four functionals and with spin–orbit coupling, in PySCF (19 atoms): 3,212 s on 8 vCPUs (AMD EPYC).", "ωB97X-D3(BJ) relaxations of a neutral species, with its vibrations, and its single points in four functionals and with spin–orbit coupling, and its ions at that structure, its Hartree–Fock orbitals and its dipole in small fields, in PySCF, 2 runs (9 to 10 atoms): 333 to 1,710 s each on 4 vCPUs (AMD EPYC).", "CCSD(T) in a quadruple-zeta basis, in PySCF, 6 runs (10 atoms): 508 to 1,358 s each on 16 vCPUs (AMD EPYC, Intel Xeon).", "ωB97X-D3(BJ) relaxations of a cation, with its vibrations, and its single points in four functionals and with spin–orbit coupling, in PySCF, 2 runs (9 to 10 atoms): 185 to 868 s each on 4 vCPUs (AMD EPYC, Intel Xeon).", "ωB97X-D3(BJ) relaxations of an anion, with its vibrations, and its single points in four functionals and with spin–orbit coupling, in PySCF, 2 runs (9 to 10 atoms): 236 to 1,829 s each on 4 vCPUs (AMD EPYC).", "CCSD(T) in a quadruple-zeta basis, in PySCF, 3 runs (9 atoms): 47 to 250 s each on 4 vCPUs (AMD EPYC, Intel Xeon).", "a repeat of two charges' ωB97M-V single points, for the orbital between them, in PySCF, 2 runs (19 atoms): 372 to 471 s each on 8 vCPUs (AMD EPYC)."]}